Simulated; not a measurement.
{"formula": "RbK3S2", "space_group": "P-4m2", "property": "relaxed structure and formation energy", "method": {"name": "r²SCAN+rVV10", "program": "dft"}, "notes": ["A learned potential took the relaxation's first steps, and DFT finished it. No distortion of lower symmetry was looked for, except any that an order of spins or orbitals brings, so the crystal may be unstable against one.", "The hull is built from a list of measured and predicted phases of these elements, in the same method. Most of those were relaxed by a learned potential and then loosely by DFT, which in a few left the potential's cell as it was.", "A label such as K1 counts that element's sites, in the structure's order.", "The formation energy is relative to bcc Rb, bcc K and orthorhombic S₈.", "Our list of phases has no other structure of this formula, so none was compared.", "The gap in r²SCAN+rVV10 is typically 20 to 30% too narrow, by our tests."], "structure": {"cell": {"a": 5.27, "c": 7.453}, "sites": [["Rb", "1a", 0, 0, 0], ["K", "1b", 0.5, 0.5, 0], ["K", "1c", 0.5, 0.5, 0.5], ["K", "1d", 0, 0, 0.5], ["S", "2g", 0, 0.5, 0.2573]], "relaxed_in": "r²SCAN+rVV10", "before_relaxation": {"source": "a calculated one from the Open Quantum Materials Database", "space_group": "P-4m2", "cell": {"a": 5.318, "c": 7.522}, "sites": [["Rb", "1a", 0, 0, 0], ["K", "1b", 0.5, 0.5, 0], ["K", "1c", 0.5, 0.5, 0.5], ["K", "1d", 0, 0, 0.5], ["S", "2g", 0, 0.5, 0.2561]]}}, "values": {"formation_energy_eV_per_atom": -1.253, "energy_above_hull_meV_per_atom": 17, "cohesive_energy_eV_per_atom": 2.88, "band_gap_eV": 2.48, "gap_is_direct": false, "least_direct_gap_eV": 2.56, "density_g_per_cm3": 2.14, "volume_Å3_per_atom": 34.49, "magnetic_order": "none", "dimensions_of_bonding": 3, "is_polar": false, "nearest_neighbours_Å": {"K–S": 3.2, "Rb–S": 3.26}, "neighbours": {"Rb": "4 S at 3.26 Å [RbS₄ tetrahedron]", "K1": "4 S at 3.26 Å [KS₄ tetrahedron]", "K2": "4 S at 3.20 Å [KS₄ tetrahedron]", "K3": "4 S at 3.20 Å [KS₄ tetrahedron]", "S": "6 K (4 at 3.20 and 2 at 3.26 Å) and 2 Rb at 3.26 Å [SK₆Rb₂ cube]"}, "shortest_distances_of_other_pairs_Å": {"Rb–K": 3.73, "K–K": 3.73}, "lowest_mixture_of_other_formulas": [{"formula": "K2S", "space_group": "Fm-3m", "share_of_atoms": 0.5, "formation_energy_eV_per_atom": -1.27, "structure_is_from": "the Materials Project"}, {"formula": "RbKS", "space_group": "Pnma", "share_of_atoms": 0.5, "formation_energy_eV_per_atom": -1.27, "structure_is_from": "the Materials Project"}], "energy_above_that_mixture_meV_per_atom": 17}, "notes_on_the_results": {"notes": ["The relaxed crystal is itself among the listed phases, one from OQMD.", "No moments survive from a start with parallel spins.", "The band gap is indirect, from M to Γ. The least direct gap lies at Γ."], "on_the_method": {"known_error": "On compounds with a large volume per atom in our tests, it missed measured formation enthalpies by 0.06 eV per atom and volumes by 1.7% on average. Its competing phases and elements may have used any of our builds. Put on one zero, their energies agreed within 0.13 meV per atom in nine of ten, but about one magnetic run in fifty ended in another state."}}, "run_times": {"relaxation_and_ground_state": ["The learned potential PET-MAD, first guess at the structure, which DFT may not use (6 atoms): 12 s on 4 vCPUs (AMD EPYC).", "r²SCAN+rVV10 single point, 2 runs (6 atoms): 7 s (75 k-points, spin-polarised) and 8 s (245 k-points) on 4 vCPUs (Intel Xeon).", "r²SCAN+rVV10 relaxation (6 atoms, 75 k-points, 5 steps): 7 s on 4 vCPUs (Intel Xeon).", "r²SCAN+rVV10 single point with band energies, 2 runs (6 atoms, 75 k-points): 8 s (bands at 6 k-points) and 12 s (bands at 40 k-points) on 4 vCPUs (Intel Xeon).", "Together these used 3.6 vCPU-minutes."]}}